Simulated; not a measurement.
{"formula": "TmRuB2", "space_group": "Pnma", "property": "surface energy and work function", "of": {"face": "(1 0 1)", "termination": "TmRu, with Tm at 0.12 Å beneath it as cut"}, "method": {"name": "r²SCAN on a slab", "program": "our DFT code", "known_error": "In our r²SCAN tests, work functions were 0.2 eV too low on average and up to 0.7 (37 faces of 16 crystals), and five elements' mean surface energies within 21% of measurement; compounds' are untested."}, "notes": ["The surface stress is rough: in our test on one face of a metal, it went from 0.8 to 1.9 N/m with the mesh and the thickness.", "The cut breaks 22.2 Tm–Ru (2.90 to 3.20 Å), 17.8 Tm–B (2.58 to 2.92 Å), 13.3 Tm–Tm (3.10 to 3.35 Å), 8.9 Ru–B (2.24 Å) and 4.4 Ru–Ru (3.03 Å) bonds per nm², for the two new faces together.", "The slab is bare and stoichiometric. A learned potential (PET-OMat) chose its cut and starting positions, from which r²SCAN relaxed it. A reconstruction may have been missed, and no other thickness was tried.", "The remaining notes are on the crystal's structure and ground state.", "Tm is calculated as trivalent, with its 4f electrons held in the core, so their moment and levels are left out. Its PAW file is pslibrary's, regenerated with an added f projector that was set by agreement with VASP."], "structure": {"cell": {"a": 5.82, "b": 5.253, "c": 6.292}, "sites": [["Tm", "4c", 0.0101, 0.25, 0.1651], ["Ru", "4c", 0.1815, 0.25, 0.6818], ["B", "8d", 0.134, 0.5835, 0.4626]], "relaxed_in": "r²SCAN", "starting_structure": "a calculated one from the Materials Project", "slab": {"atoms": 48, "thickness_A": 12.8, "surface_cell": {"a": 5.25, "b": 8.57, "gamma": 90.0}}}, "values": {"surface_energy_J_per_m2": 2.01, "work_function_eV": 2.64, "tensile_surface_stress_averaged_over_directions_N_per_m": 2.1, "outer_atoms_move_out_from_slab_middle_A": {"Tm": -0.03, "Ru": -0.25}}, "ground_state": {"method": "r²SCAN", "program": "our DFT code", "energy_above_hull_meV_per_atom": 0, "magnetic_order_without_4f_moments": "none"}, "run_times": {"this_property": ["The learned potential PET-OMat, first guess at the structure, which DFT may not use (16 atoms): 7 s on 4 vCPUs (Intel Xeon).", "The learned potential PET-OMat, screening and relaxations of candidate slabs, 3 runs (at most 112 atoms): from 52 s (1 face) to 3.5 min (14 faces) on 16 vCPUs (AMD EPYC), summing to 5.3 min.", "Our DFT code, r²SCAN relaxation in a fixed cell, 4 runs (cell with vacuum): from 26 s (32 atoms, 49 k-points, 6 steps) to 48 s (48 atoms, 35 k-points, 6 steps) on 16 vCPUs (AMD EPYC), summing to 2.6 min.", "Our DFT code, r²SCAN single point, 7 runs: from 17 s (16 atoms, 1,210 k-points) to 48 s (32 atoms, 99 k-points, cell with vacuum) on 16 vCPUs (AMD EPYC), summing to 3.9 min.", "Together these used 3.2 vCPU-hours.", "These runs were for 4 cuts of its faces together."]}}